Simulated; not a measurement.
{"formula": "Cs3NaNp2S6", "space_group": "C2/m", "property": "band gap", "method": {"name": "HSE06, without phonons or spin–orbit coupling", "program": "dft", "known_error": "We have no test on such magnets, and in our tests on four magnetic dioxides of actinides HSE06 missed the measured gap by 0.3 eV on average."}, "notes": ["Whether the gap is direct is judged in the zone of the magnetic cell, which is twice as large as the crystal's primitive cell and folds its bands.", "Spin–orbit coupling, which is left out, splits a partly filled f shell, and may change this gap markedly.", "The remaining notes are on the crystal's structure and ground state.", "A partly filled 5f shell has several states in r²SCAN, and a calculation can end in one that is up to 0.1 eV per atom above the lowest, with another gap and another ranking of the magnetic orders.", "The ground state's moments on neptunium are the spins alone, without the orbital moments that spin–orbit coupling brings. The real moments on neptunium, and their order, may be quite different, or they may vanish.", "r²SCAN puts the filled 5f levels of neptunium too high and the empty ones too low, so the real gap may be much wider than r²SCAN's.", "r²SCAN+rVV10 can choose the wrong magnetic order, or give one to a crystal that really has none."], "caution": "Some of these results are doubtful; see the notes after them.", "structure": {"cell": {"a": 7.141, "b": 12.386, "c": 8.32, "beta": 106.41}, "sites": [["Cs", "2a", 0, 0, 0], ["Cs", "4g", 0, 0.3445, 0], ["Na", "2d", 0, 0.5, 0.5], ["Np", "4h", 0, 0.1674, 0.5], ["S", "4i", 0.2015, 0, 0.6792], ["S", "8j", 0.2426, 0.3191, 0.6863]], "relaxed_in": "r²SCAN+rVV10", "starting_structure": "a calculated one from the Alexandria database"}, "values": {"band_gap_eV": 2.56, "gap_type": "direct", "least_direct_gap_eV": 2.56, "band_gap_with_spin_orbit_eV": null}, "ground_state": {"method": "r²SCAN+rVV10", "program": "dft", "energy_above_hull_meV_per_atom": 0, "band_gap_eV": 1.16, "band_gap_with_spin_orbit_eV": 0.76, "magnetic_order": "antiferromagnetic"}, "notes_on_the_results": {"notes": ["HSE06's state is the lower of two that were found with the d or f orbitals filled differently, by 18 meV per atom.", "HSE06 with spin–orbit coupling isn't set up here for magnets. The change that the coupling makes in r²SCAN+rVV10 would leave a gap of 2.16 eV, but what it does to this partly filled shell there needn't hold in HSE06."]}, "run_times": {"this_property": ["HSE06 single point with band energies, 2 runs (24 atoms, 12 k-points, bands at 6 k-points, spin-polarised): 12 to 20 min each on 32 vCPUs (Intel Xeon).", "PBEsol+U single point, 2 runs (24 atoms, 4 k-points, spin-polarised): 19 to 58 s each on 4 vCPUs (Intel Xeon).", "PBEsol+U search for the lowest filling of the orbitals (24 atoms, 4 k-points, spin-polarised, light settings): 7.5 min on 4 vCPUs (Intel Xeon).", "Together these used 17 vCPU-hours."]}}